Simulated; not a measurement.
{"formula": "Ba2Pd6CuSb", "space_group": "C2/m", "property": "plasma frequency and Fermi velocity", "method": {"name": "r²SCAN", "program": "The DFT code and BoltzTraP2 26.3.1", "known_error": "In our tests on 28 metals, its plasma frequencies missed the measured ones by 13% in the median and were mostly too high, most of all in the magnets Fe and FeSn, at 1.7 and 2.6 times the measured."}, "notes": ["BoltzTraP2 interpolated the bands from 694 irreducible k-points. The sums over the Fermi surface are at 300 K, without spin–orbit coupling. The plasma frequency is Drude's, unscreened. All electrons are taken to have one mean free path λ, which isn't calculated. Correlations that make electrons heavier are left out."], "values": {"plasma_frequency_eV": 2.5, "rms_fermi_velocity_1e5_m_per_s": 4.04, "resistivity_times_mean_free_path_1e-16_ohm_m2": 33.1, "lowest_plasma_frequency_eV": 2.03, "highest_plasma_frequency_eV": 2.75, "resistivity_times_mean_free_path_along_best_axis_1e-16_ohm_m2": 28.4, "resistivity_times_mean_free_path_along_worst_axis_1e-16_ohm_m2": 45.9}, "structure": {"cell": {"a": 12.544, "b": 5.665, "c": 8.582, "beta": 132.5}, "sites": [["Ba", "4i", 0.2638, 0, 0.7198], ["Pd", "4i", 0.2452, 0, 0.1038], ["Pd", "8j", 0.0199, 0.2396, 0.7676], ["Cu", "2a", 0, 0, 0], ["Sb", "2d", 0, 0.5, 0.5]], "relaxed_in": "r²SCAN", "starting_structure": "a calculated one from the Alexandria database"}, "ground_state": {"method": "r²SCAN", "program": "dft", "energy_above_hull_meV_per_atom": 75, "magnetic_order": "none"}, "notes_on_the_results": {"notes": ["The plasma frequency is 2.75 eV along b, 2.67 at 5° from c and 2.03 at 5° from the normal to the bc plane, with a root mean square of 2.50. On their own k-mesh, these sums have 0.33 states per eV and atom at the Fermi level.", "The resistivity times λ is 28.4 × 10⁻¹⁶ Ω m² along b, 29.8 along c and 45.9 normal to the bc plane, with a harmonic mean of 33.1."]}, "run_times": {"this_property": ["r²SCAN single point with band energies, 5 runs (10 atoms, 240 k-points): from 21 s (bands at 106 k-points) to 81 s (bands at 694 k-points) on 16 vCPUs, summing to 3.1 min.", "BoltzTraP2, band interpolation and Boltzmann transport, 3 runs (10 atoms, 4 bands): from 3 s (280 irreducible k-points) to 4 s (694 irreducible k-points) on 4 vCPUs (AMD EPYC), summing to 11 s.", "Together these used 51 vCPU-minutes."]}}